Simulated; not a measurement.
{"material": "amorphous Ge₂₈S₄₃Te₂₂Se₇", "nominal_atomic_percent": {"Ge": 28.0, "S": 43.0, "Se": 7.0, "Te": 22.0}, "how_its_cells_were_made": "A learned potential (a NEP) cooled 6 melts of about 100 atoms (starting temperature 1200 K) at 0.7 K/ps, under 0.3 GPa, and another, PET-MAD, annealed them. VASP, in r²SCAN+rVV10 without spin, then relaxed each glass's atoms and volume at 0 K. The melts were cooled under a load, which was chosen to bring six trial glasses near their measured densities. So fast a quench leaves more disorder than a real glass has, and the composition may really crystallise or unmix.", "cell": "Number 6 of 6. One cell's values scatter about the glass's.", "atoms_in_the_cell": {"Ge": 28, "S": 43, "Se": 7, "Te": 22}, "structure": {"method": "A learned potential's quench, last relaxed in r²SCAN+rVV10 by our DFT code.", "cubic_cell_side_angstrom": 14.393, "positions_angstrom": {"Ge": [[10.05, 1.34, 0.45], [2.14, 8.9, 1.96], [8.77, 12.72, 14.06], [3.86, 5.82, 2.94], [11.36, 5.67, 10.66], [8.99, 3.54, 9.35], [4.26, 3.49, 5.46], [3.11, 1.63, 7.32], [13.15, 13.18, 9.32], [2.11, 7.92, 10.01], [11.45, 14.07, 12.21], [13.63, 1.88, 1.54], [1.79, 3.16, 2.9], [13.85, 6.58, 8.25], [10.75, 0.77, 8.0], [0.59, 5.12, 11.16], [1.41, 11.2, 10.91], [7.9, 6.44, 10.8], [10.78, 3.95, 2.53], [5.97, 3.38, 11.04], [4.11, 0.08, 2.96], [13.99, 11.23, 2.8], [6.89, 13.96, 2.48], [3.08, 2.71, 10.79], [12.65, 7.87, 2.35], [1.07, 14.39, 4.53], [1.22, 11.29, 13.84], [9.83, 0.84, 3.95]], "S": [[13.01, 0.71, 8.11], [10.91, 2.7, 4.42], [3.93, 2.41, 3.41], [0.44, 4.71, 9.02], [7.35, 2.11, 9.85], [12.82, 4.1, 1.65], [2.07, 13.78, 2.62], [1.35, 10.16, 3.63], [4.67, 1.95, 12.17], [0.02, 10.16, 12.32], [1.24, 3.14, 11.97], [4.29, 4.29, 9.81], [11.66, 6.21, 8.5], [2.46, 1.07, 9.35], [8.07, 5.5, 8.77], [10.94, 12.35, 13.58], [5.23, 5.33, 4.75], [13.49, 13.79, 11.45], [9.98, 2.83, 7.5], [14.38, 8.34, 9.51], [9.34, 3.37, 0.92], [2.53, 14.14, 6.21], [9.92, 7.22, 11.44], [8.12, 12.23, 1.81], [13.05, 5.76, 12.13], [11.74, 1.54, 13.4], [5.24, 0.2, 1.08], [1.43, 2.76, 0.84], [5.52, 13.35, 4.2], [3.12, 9.86, 10.43], [2.18, 12.74, 12.38], [10.9, 0.06, 2.1], [10.5, 3.64, 10.98], [1.8, 5.26, 3.59], [14.16, 12.3, 0.82], [4.0, 8.04, 2.87], [6.45, 8.07, 10.79], [8.27, 0.48, 13.76], [2.15, 6.58, 11.82], [12.14, 10.03, 2.89], [5.29, 2.06, 6.8], [7.79, 1.44, 3.23], [2.3, 3.54, 6.51]], "Se": [[3.16, 10.3, 0.34], [9.77, 5.89, 3.38], [0.8, 12.07, 8.79], [0.08, 2.16, 4.23], [7.16, 4.83, 12.44], [0.15, 6.76, 6.06], [7.75, 11.24, 12.54]], "Te": [[3.48, 6.87, 8.04], [13.42, 12.84, 4.77], [5.44, 13.06, 9.81], [7.03, 6.14, 1.55], [9.67, 8.84, 7.14], [8.81, 10.39, 4.98], [0.31, 7.62, 0.75], [4.73, 10.46, 6.07], [6.01, 9.07, 8.47], [5.37, 12.09, 12.46], [9.7, 14.13, 10.25], [6.48, 9.26, 4.22], [12.22, 9.77, 6.95], [12.01, 6.53, 4.56], [4.72, 4.96, 0.67], [11.13, 11.57, 8.89], [9.32, 9.25, 1.16], [7.4, 11.47, 8.82], [7.07, 8.4, 14.31], [2.51, 8.69, 6.26], [9.81, 13.61, 6.05], [11.16, 7.37, 0.26]]}}, "density": {"method": "The volume that VASP's r²SCAN+rVV10 gave after the learned potential's quench.", "known_error": "It was about 4% under the measured density in 32 chalcogenide glasses and films.", "g_per_cm3": 3.77}, "thermal_conductivity": {"method": "Calculated by the harmonic theory of Allen and Feldman, in r²SCAN+rVV10 without spin, by our plane-wave PAW DFT code. That relaxed the cell's atoms again at its volume, to 0.003 eV/Å, and found its force constants by perturbation theory, at 300 eV and Γ. They were interpolated to 4×4×4 wavevectors, with the long-ranged forces of the Born charges. A mode's diffusivity sums its couplings to the others by the heat flux, and we gave that sum's delta function a Gaussian's standard deviation of 0.49 meV, which is four spacings of the lower half of the modes. The modes have Bose–Einstein statistics, and the structure is frozen at every temperature. Anharmonicity, the long free paths of sound waves, any electrons' heat and a film's interfaces are left out.", "known_error": "It usually reads low, and it failed its check on changes. For about 35 chalcogenide glasses and films at room temperature, it gave a median of about 0.75 of the measured value, and 0.6 to 1.15 for eight in ten. Most bulk selenides read about 0.7, as did Ge₂Sb₂Te₅, the best-measured film, while one laboratory's films and two Te-rich glasses mostly read high. It followed the changes among bulk Ge–Ga–Se glasses, but among like tellurides it did worse than assuming none. Other temperatures are unchecked, and many such glasses soften or crystallise below 600 K.", "at_300_k_w_per_m_k": 0.163, "along_x_y_and_z_at_300_k_w_per_m_k": [0.2, 0.145, 0.145], "by_temperature_w_per_m_k": {"100 K": 0.14, "150 K": 0.152, "200 K": 0.158, "250 K": 0.161, "300 K": 0.163, "400 K": 0.165, "500 K": 0.166, "600 K": 0.167}}, "dielectric_response": {"method": "Perturbation theory in r²SCAN+rVV10 by our DFT code, on one shifted k-point, with the ions' part from the harmonic modes at Γ. One soft mode can dominate that part in a cell.", "known_error": "These weren't checked against measurements, and defect levels in a quenched cell's gap can inflate them. In 99 chalcogenide cells the electronic constant was a median 6% above that of a method in VASP, and the static one 9%.", "electronic_dielectric_constant": 6.9, "static_dielectric_constant": 10.8, "mean_born_charges_e": {"Ge": 2.65, "S": -1.53, "Se": -1.5, "Te": 0.1}}, "run_times": ["r²SCAN+rVV10 relaxation, perturbation theory with a field and Allen–Feldman sums in our DFT code (100 atoms): 716 s on 16 vCPUs (AMD EPYC)."]}